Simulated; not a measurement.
{"formula": "BaAl2Cl8", "space_group": "P2/c", "property": "dielectric response", "method": {"name": "r²SCAN perturbation theory for the field, and r²SCAN+rVV10 finite displacements for the vibrations, at 0 K", "program": "dft", "known_error": "In our tests against measurements, in r²SCAN, electronic permittivities of main-group and closed-shell compounds were typically 4% too high (65 crystals), and static ones under 20 were 4% off (85, mostly measured at room temperature)."}, "notes": ["The indices and the reflectance, at normal incidence, hold well below the gap and above the vibrations, and the polarisability is by Clausius and Mossotti's relation. A single permittivity is a mean over directions, and the single index and the reflectance follow from the mean electronic permittivity. The principal indices are listed lowest first, and the birefringence is their spread.", "Tensors have x along a and y in the plane of a and b, and a Born tensor is that of the atom at its site's listed position, with a row for each direction of the field. An element's sites are numbered in the structure's order.", "The listed frequencies are harmonic, at Γ and transverse, with each degenerate set given once. Stability away from Γ wasn't calculated.", "The remaining notes are on the crystal's structure and ground state.", "The gap of a halide in r²SCAN+rVV10 is typically 25 to 35% too narrow, by our tests."], "caution": "Some of these results are doubtful; see the notes after them.", "values": {"static_permittivity": 4.95, "electronic_permittivity": 2.52, "ionic_permittivity": 2.43, "refractive_index": 1.59, "principal_refractive_indices": [1.565, 1.597, 1.603], "birefringence": 0.037, "reflectance_below_the_gap": 0.052, "electronic_polarisability_Å3_per_formula_unit": 26.1, "static_permittivity_tensor": [[3.45, 0, -0.69], [0, 4.81, 0], [-0.69, 0, 6.59]], "electronic_permittivity_tensor": [[2.45, 0, -0.01], [0, 2.57, 0], [-0.01, 0, 2.55]], "born_charges_e": [{"site": "Ba", "mean": 2.56, "tensor": [[2.3, 0, -0.05], [0, 2.73, 0], [-0.11, 0, 2.64]]}, {"site": "Al", "mean": 2.39, "tensor": [[2.04, 0.01, -0.09], [0.13, 2.63, 0], [-0.01, 0.01, 2.5]]}, {"site": "Cl1", "mean": -0.88, "tensor": [[-1.0, 0.14, -0.11], [0.15, -0.84, 0.23], [-0.12, 0.23, -0.8]]}, {"site": "Cl2", "mean": -0.97, "tensor": [[-0.58, 0.03, -0.03], [0.03, -1.57, -0.48], [-0.04, -0.47, -0.74]]}, {"site": "Cl3", "mean": -0.93, "tensor": [[-0.74, -0.1, 0.21], [-0.11, -0.55, 0.12], [0.2, 0.12, -1.51]]}, {"site": "Cl4", "mean": -0.89, "tensor": [[-0.86, 0.16, 0.04], [0.15, -1.04, -0.38], [0.03, -0.37, -0.76]]}], "infrared_active_frequencies_cm-1": [29, 38, 54, 55, 65, 66, 83, 90, 93, 101, 109, 112, 133, 145, 153, 155, 169, 174, 178, 184, 199, 202, 347, 350, 478, 480, 489, 495, 499, 531], "permittivity_that_each_adds": [0.64, 0.03, 0.02, 0.11, 0.09, 0.17, 0.0, 0.22, 0.27, 0.06, 0.0, 0.01, 0.02, 0.13, 0.07, 0.0, 0.0, 0.01, 0.08, 0.01, 0.04, 0.09, 0.0, 0.0, 0.0, 0.07, 0.07, 0.14, 0.08, 0.0], "other_optical_frequencies_cm-1": [20, 38, 39, 56, 57, 61, 63, 77, 81, 84, 87, 89, 104, 109, 119, 134, 135, 153, 158, 174, 175, 187, 188, 205, 208, 348, 351, 478, 480, 488, 495, 503, 506], "highest_polar_longitudinal_frequency_cm-1": 537}, "structure": {"cell": {"a": 7.541, "b": 7.114, "c": 12.41, "beta": 102.79}, "sites": [["Ba", "2e", 0, 0.1405, 0.25], ["Al", "4g", 0.2114, 0.2807, 0.947], ["Cl", "4g", 0.0728, 0.208, 0.602], ["Cl", "4g", 0.2602, 0.4441, 0.3897], ["Cl", "4g", 0.2929, 0.28, 0.1239], ["Cl", "4g", 0.3554, 0.0749, 0.8734]], "relaxed_in": "r²SCAN+rVV10", "starting_structure": "a calculated one from the Materials Project"}, "ground_state": {"method": "r²SCAN+rVV10", "program": "dft", "energy_above_hull_meV_per_atom": 0, "magnetic_order": "none"}, "notes_on_the_results": {"notes": ["Light that passes straight through the layers has indices of 1.596 and 1.603, which differ by 0.006.", "For a field straight across the layers the static permittivity is 3.31. Of the 2.43 that the ions add to the mean permittivity, 0.64 comes from the vibration at 29 cm⁻¹ (kinetic energy 82% Cl and 12% Ba), 0.27 from that at 93 cm⁻¹ (61% Cl and 38% Ba) and 0.22 from that at 90 cm⁻¹ (65% Cl and 34% Ba). The polar vibrations' mean frequency, weighted by what each adds and taken over inverse squares, is 50 cm⁻¹.", "The lowest optical vibration's kinetic energy is 75% Cl and 22% Ba, and the highest one's 67% Al and 33% Cl.", "The lowest vibration at Γ, at 20 cm⁻¹, is too near zero to tell whether the crystal would distort.", "The structure's symmetry forbids piezoelectricity.", "The remaining notes are on the crystal's structure and ground state.", "Learned potentials relaxed some other structures of this formula and put them higher, and DFT didn't calculate them, so one may still be lower."]}, "run_times": {"this_property": ["r²SCAN+rVV10 finite-difference Γ-point phonons with their ground state (22 atoms, 18 k-points): 2.9 min on 16 vCPUs (AMD EPYC).", "r²SCAN DFPT permittivity and Born charges with their ground state (22 atoms, 18 k-points, further k-points of its own for the field's response): 21 s on 16 vCPUs (AMD EPYC).", "Together these used 52 vCPU-minutes."]}}